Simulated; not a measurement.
{"formula": "RaPa(PO4)2", "space_group": "C2/c", "property": "relaxed structure and formation energy", "method": {"name": "r²SCAN", "program": "dft", "known_error": "On compounds of Pa to Cm in our tests, with or without rVV10, it missed over 50 measured formation enthalpies by 0.07 to 0.08 eV per atom and 147 volumes by 2.2% on average."}, "notes": ["A learned potential took the relaxation's first steps, and DFT finished it. No distortion of lower symmetry was looked for, except any that an order of spins or orbitals brings, so the crystal may be unstable against one.", "The values with spin–orbit coupling rest on a further run, with no atom moved and the spins started along c. All the others leave it out. With Pa to Cm we haven't tested the coupling's effect on the formation energy against measurement, and it can differ much between functionals and between programs.", "The hull is built from a list of measured and predicted phases of these elements, in the same method. Most of those were relaxed by a learned potential and then loosely by DFT, which in a few left the potential's cell as it was.", "In our tests the cohesive energies of Th to Cm missed by up to 1 eV per atom.", "A label such as O1 counts that element's sites, in the structure's order.", "The formation energy is relative to bcc Ra, tetragonal Pa, black P (measured enthalpies usually start from red P or else from white P, which lies higher) and O₂ molecules.", "Our list of phases has no other structure of this formula, so none was compared.", "Nearly all the compounds of Ra from which the hull is built are copies of like elements' compounds, so a missing competing phase is likelier than usual.", "Few compounds of Pa have been made, so a missing competing phase is likelier than usual.", "A partly filled 5f shell has several states in r²SCAN, and a calculation can end in one that is up to 0.1 eV per atom above the lowest, with another gap and another ranking of the magnetic orders.", "The moments on protactinium are the spins alone, without the orbital moment, which opposes the spin and is usually as large or larger. The real moments on protactinium, and their order, may be quite different, or they may vanish.", "Radium and protactinium have no stable isotopes, so this crystal is radioactive.", "With spin–orbit coupling a gap in r²SCAN is usually too narrow, so it needn't be nearer the real one than the gap without.", "r²SCAN can choose the wrong magnetic order, or give one to a crystal that really has none."], "caution": "Some of these results are doubtful; see the notes after them.", "structure": {"cell": {"a": 13.041, "b": 5.427, "c": 9.583, "beta": 102.79}, "sites": [["Ra", "4c", 0.25, 0.25, 0], ["Pa", "4e", 0, 0.1853, 0.25], ["P", "8f", 0.0883, 0.2606, 0.6113], ["O", "8f", 0.0274, 0.1845, 0.9095], ["O", "8f", 0.1074, 0.4851, 0.184], ["O", "8f", 0.1222, 0.2766, 0.4671], ["O", "8f", 0.1503, 0.0547, 0.7056]], "relaxed_in": "r²SCAN", "before_relaxation": {"source": "a guess, made by putting other elements into another crystal's structure, with its cell estimated from like compounds, by learned potentials and a fit to DFT's volumes", "space_group": "C2/c", "cell": {"a": 13.071, "b": 5.474, "c": 9.668, "beta": 102.8}, "sites": [["Ra", "4c", 0.25, 0.25, 0], ["Pa", "4e", 0, 0.1805, 0.25], ["P", "8f", 0.0885, 0.2645, 0.6099], ["O", "8f", 0.0297, 0.1914, 0.9113], ["O", "8f", 0.1094, 0.4825, 0.1832], ["O", "8f", 0.1237, 0.2795, 0.4657], ["O", "8f", 0.1504, 0.0555, 0.7028]]}}, "values": {"formation_energy_eV_per_atom": -3.099, "energy_above_hull_meV_per_atom": 0, "cohesive_energy_eV_per_atom": 6.21, "band_gap_eV": 1.18, "gap_is_direct": true, "least_direct_gap_eV": 1.18, "density_g_per_cm3": 6.5, "volume_Å3_per_atom": 13.78, "magnetic_order": "antiferromagnetic", "kind_of_order_is_decided_in_this_method": false, "net_moment_μB_per_formula_unit": 0.0, "formation_energy_with_spin_orbit_eV_per_atom": -3.096, "band_gap_with_spin_orbit_eV": 0.96, "dimensions_of_bonding": 3, "is_polar": false, "nearest_neighbours_Å": {"P–O": 1.53, "Pa–O": 2.32, "Ra–O": 2.86}, "neighbours": {"Ra": "14 O at 2.86 to 3.49 Å", "Pa": "8 O at 2.32 to 2.50 Å [2 more O at 3.36 Å]", "P": "4 O (1 at 1.53, 2 at 1.54 and 1 at 1.55 Å)", "O1": "1 P at 1.53 Å, 1 Pa at 2.50 Å and 1 Ra at 2.86 Å", "O2": "1 P at 1.54 Å, 1 Pa at 2.32 Å and 2 Ra at 3.11 and 3.49 Å", "O3 and O4": "1 P at 1.54 to 1.55 Å, 1 Pa at 2.38 to 2.47 Å and 2 Ra at 3.02 to 3.29 Å"}, "shortest_distances_of_other_pairs_Å": {"Ra–P": 3.69}, "lowest_mixture_of_other_formulas": [{"formula": "PaO(PO4)", "space_group": "C2/c", "share_of_atoms": 0.467, "formation_energy_eV_per_atom": -3.158, "structure_is_from": "Alexandria"}, {"formula": "Ra2P2O7", "space_group": "Pnma", "share_of_atoms": 0.458, "formation_energy_eV_per_atom": -2.963, "structure_is_by_analogy": true}, {"formula": "Pa2O5", "space_group": "R-3m", "share_of_atoms": 0.058, "formation_energy_eV_per_atom": -3.848, "structure_is_from": "our own calculations"}, {"formula": "P", "share_of_atoms": 0.017}], "energy_above_that_mixture_meV_per_atom": -43}, "notes_on_the_results": {"notes": ["The lowest orders that were compared lie within 1 meV per magnetic atom of each other, so in this method the crystal would order only below about 10 K, if at all, unless other pairs of spins couple more strongly.", "Through its 14 O, Ra shares faces with 2 Pa, edges with 6 Ra, 4 Pa and 6 P, and corners with 2 P. Through its 8 O, Pa shares faces with 2 Ra, edges with 4 Ra and 2 P, and corners with 4 P. Through its 4 O, P shares edges with 3 Ra and 1 Pa, and corners with 1 Ra and 2 Pa.", "The relaxed crystal is itself among the listed phases, one built by analogy with a form of BaNpP₂O₈.", "The magnetic order is undecided, since the lowest states are too close to rank with confidence.", "The gap depends on the order: in r²SCAN and on the same k-points, another state, with a net moment of 1.0 μB per formula unit, has a gap that is 0.11 eV narrower.", "The band gap is direct, at the zone-boundary point k = (0.5, 0.5, 0). The conduction bands are as low at the zone-boundary point k = (0.5, 0.5, −0.5), to within 0.01 eV. r²SCAN puts the filled 5f levels of protactinium too high and the empty ones too low, so the real gap may be much wider than r²SCAN's, as it was by 1.5 to 2 eV in our tests of three dioxides. Here k is in the reciprocal axes of the conventional cell."]}, "run_times": {"relaxation_and_ground_state": ["The learned potential PET-MAD, first guess at the structure, which DFT may not use (24 atoms): 15 s on 4 vCPUs (AMD EPYC).", "r²SCAN single point, 6 runs (24 atoms): from 27 s (24 k-points, light settings) to 2.5 min (24 k-points, spin-polarised, light settings) on 4 vCPUs (Intel Xeon), summing to 9.9 min.", "r²SCAN single point, 10 runs (spin-polarised): from 27 s (48 atoms, 12 k-points, light settings) to 2.3 min (24 atoms, 120 k-points) on 16 vCPUs (Intel Xeon), summing to 11 min.", "r²SCAN relaxation (24 atoms, 30 k-points, spin-polarised, 8 steps): 2.4 min on 16 vCPUs (Intel Xeon).", "r²SCAN single point with band energies, 3 runs (24 atoms, spin-polarised): from 63 s (24 k-points, bands at 11 k-points) to 3.9 min (120 k-points, bands at 61 k-points) on 16 vCPUs (Intel Xeon), summing to 8.3 min.", "r²SCAN+SOC single point with band energies, 2 runs (24 atoms, 24 k-points): 4.9 min (bands at 11 k-points) and 37 min (with a search for the band edges over many further k-points) on 16 vCPUs (Intel Xeon).", "Together these used 18 vCPU-hours."]}}